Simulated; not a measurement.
{"formula": "BaTi2O5", "space_group": "C2", "property": "thermal expansion", "method": {"name": "the quasi-harmonic approximation to first order (Grüneisen's relation), by finite displacements in r²SCAN", "program": "The DFT code for the forces and stresses, with our own scripts for the phonons and their sums", "known_error": "In our test of r²SCAN on 31 insulators without moments, mostly simple and all bonded in three dimensions, the mean coefficient near 300 K was typically 9% from the measured one, and nine in ten were within 20%, while the seven whose axes were compared, all uniaxial, were typically 1 × 10⁻⁶/K off along an axis and 4 at worst, which a crystal that expands more may exceed."}, "notes": ["The phonons are frozen waves at 2 special wavevectors, in supercells of up to 48 atoms, with the crystal pulled and pushed by up to 0.8%.", "The modes and the stiffness are kept as at 0 K, so above 300 K a real crystal's coefficient usually rises further than these do.", "The full quasi-harmonic approximation, which lets the crystal soften as it swells, tends to overshoot in insulators. Here the full approximation takes each frequency as a straight line in the strain. In our test on seven cubic crystals, a fifth to a third of its rise over the first-order value came from that simplification.", "In our test, a finer set of wavevectors typically moved the Grüneisen parameter of a group of modes by under 0.1, but by up to 0.4, and its mean frequency by up to 6%.", "The listed modes are at the volume of 0 K, and their Grüneisen parameters are for pressure from all sides. A single mode's is less sure than a group's, above all at a low frequency.", "Left out are defects, melting and other changes of phase, and any anharmonicity beyond the modes' shift with strain.", "A mean coefficient is over the directions, and at one temperature unless a range is named. The bulk moduli are Reuss's bound. Those at 0 and 300 K are the static lattice's at those temperatures' volumes, so they have only the softening that comes from swelling. The modes are grouped by frequency, and their Grüneisen parameters are weighted by heat capacity. Those, the thermal pressures and any compliances are at the volume of 0 K with zero-point motion, and the mean coefficient is the thermal pressure over three times the modulus there.", "Wavevectors q are in the reciprocal axes of the conventional cell.", "The remaining notes are on the crystal's structure and ground state.", "The gap in r²SCAN is typically 20 to 30% too narrow, by our tests."], "structure": {"cell": {"a": 16.902, "b": 3.926, "c": 9.475, "beta": 102.98}, "sites": [["Ba", "2a", 0, 0, 0], ["Ba", "4c", 0.1317, 0.9979, 0.4836], ["Ti", "4c", 0.0387, 0.4714, 0.7095], ["Ti", "4c", 0.1665, 0.5054, 0.1955], ["Ti", "4c", 0.2064, 0.5098, 0.8729], ["O", "2b", 0, 0.51, 0.5], ["O", "4c", 0.035, 0.0162, 0.7093], ["O", "4c", 0.0577, 0.5111, 0.2111], ["O", "4c", 0.1084, 0.5051, 0.9263], ["O", "4c", 0.1525, 0.5059, 0.6858], ["O", "4c", 0.1753, 0.0065, 0.1627], ["O", "4c", 0.2109, 0.5032, 0.3776], ["O", "4c", 0.2352, 0.0073, 0.8991]], "relaxed_in": "r²SCAN", "starting_structure": "a measured one from the Crystallography Open Database"}, "values": {"mean_linear_expansion_at_300_K_1e-6_per_K": 10.2, "expansion_by_axis_at_300_K_1e-6_per_K": {"a": 8.0, "b": 2.5, "c": 18.8}, "principal_expansions_at_300_K_1e-6_per_K": [2.5, 7.8, 20], "mean_linear_expansion_by_temperature_1e-6_per_K": {"100 K": 5.7, "200 K": 8.9, "300 K": 10.2, "400 K": 10.9, "500 K": 11.3, "700 K": 11.6, "1000 K": null, "1300 K": null}, "mean_linear_expansion_from_300_to_1000_K_1e-6_per_K": null, "fully_quasi_harmonic_expansion_at_300_K_1e-6_per_K": 11.0, "mean_gruneisen_parameter_at_300_K": 1.54, "mean_frequency_by_third_of_the_modes_cm-1": {"lowest": 141, "middle": 319, "highest": 592}, "gruneisen_parameter_by_third_of_the_modes": {"lowest": 2.2, "middle": 1.2, "highest": 0.8}, "part_of_mean_expansion_by_third_of_the_modes_1e-6_per_K": {"lowest": 6.1, "middle": 2.9, "highest": 1.3}, "thermal_pressure_at_300_K_MPa_per_K": 3.9, "zero_point_swelling_percent_of_volume": 0.67, "volume_at_300_K_Å3_per_atom": 12.93, "density_at_300_K_g_per_cm3": 5.03, "static_bulk_modulus_GPa": 129, "bulk_modulus_at_0_K_GPa": 125, "bulk_modulus_at_300_K_GPa": 122, "heat_capacity_at_constant_pressure_at_300_K_J_per_K_mol_atoms": 19.6, "specific_heat_at_300_K_J_per_g_K": 0.5, "calculated_wavevectors": [{"at": "q = (1, 0, 0)", "percent_of_zone": 50.0, "modes_as_cm-1_and_gruneisen_parameter": [[51, 8.1], [65, 1.9], [68, 0.9], [70, 1.2], [72, 1.5], [79, 2.1], [89, 2.9], [98, 2.1], [107, 2.1], [119, 1.5], [120, 4.8], [124, 1.9], [146, 2.4], [147, 2.8], [152, 1.5], [154, 1.9], [166, 1.9], [174, 1.43], [176, 1.4], [186, 2.48], [192, 1.36], [201, 2.37], [203, 1.88], [217, 1.41], [234, 1.6], [241, 1.53], [252, 1.35], [255, 1.81], [263, 1.25], [265, 1.31], [267, 1.95], [279, 1.53], [281, 1.44], [296, 1.48], [300, 1.11], [303, 0.85], [306, 0.96], [313, 1.69], [327, 0.56], [328, -0.32], [333, 0.72], [335, 0.1], [339, -0.32], [347, 0.92], [361, 1.64], [372, 1.69], [382, 0.85], [386, 0.89], [405, 0.99], [408, 2.42], [412, 0.81], [454, 0.82], [460, 0.6], [467, 0.66], [471, 1.38], [487, 0.79], [516, 0.64], [519, 1.49], [528, 0.4], [552, 0.78], [552, -0.67], [567, 0.58], [574, 0.07], [606, 0.92], [646, 0.84], [663, 0.63], [696, 0.73], [763, 0.86], [787, 0.85], [788, 0.72], [844, 0.3], [876, 0.36]]}, {"at": "q = (1/2, 1/2, 0)", "percent_of_zone": 50.0, "modes_as_cm-1_and_gruneisen_parameter": [[74, 2.5], [77, 6.0], [81, 2.8], [83, 1.9], [84, 1.9], [93, 4.7], [101, 6.2], [116, 1.2], [120, 1.5], [128, 1.3], [145, 1.3], [157, 1.8], [159, 1.6], [163, 1.4], [168, 2.3], [171, 1.8], [179, 1.23], [190, 1.59], [203, 1.49], [207, 1.25], [210, 1.16], [219, 1.32], [225, 1.59], [240, 1.22], [247, 1.53], [252, 1.59], [257, 1.92], [263, 1.91], [269, 1.97], [278, 1.11], [287, 2.02], [299, 1.98], [309, 1.84], [314, 1.71], [325, 1.44], [337, 0.99], [342, 1.25], [351, 1.13], [353, 1.01], [360, 1.09], [366, 0.97], [376, 0.89], [382, 0.83], [385, 0.82], [395, 1.12], [404, 1.09], [408, 1.22], [411, 1.29], [419, 0.98], [428, 0.99], [430, 0.71], [438, 0.84], [449, 0.94], [462, 0.77], [471, 0.72], [481, 0.9], [493, 1.16], [514, 1.55], [574, 0.89], [580, 0.72], [589, 0.87], [591, 0.87], [630, 0.99], [632, 0.91], [681, 0.93], [685, 0.91], [742, 0.74], [743, 0.74], [826, 0.28], [831, 0.25], [839, 0.22], [844, 0.39]]}]}, "measured": ["Measured: density 5.2 g/cm³ (monoclinic, single crystal).", "Measured: volume 12.70 Å³/atom (293 K, diffraction)."], "ground_state": {"method": "r²SCAN", "program": "dft", "energy_above_hull_meV_per_atom": 5, "magnetic_order": "none"}, "notes_on_the_results": {"notes": ["The wavevectors were chosen by the learned potentials PET-OMAD and PET-MAD, which give 11.1 and 12.0 × 10⁻⁶/K for the mean coefficient at 300 K, on structures that the potentials relaxed and DFT didn't. To judge by them, this set may miss the mean coefficient by 0.7 × 10⁻⁶/K, and an axis by 2.8.", "By 1000 K its length in one direction has changed by over 1.7%, beyond which this first-order theory isn't trusted. At face value, and if the crystal stays solid, its mean coefficients in 10⁻⁶/K are 11.8 at 1000 K, 11.9 at 1300 K and an average of 11.4 from 300 to 1000 K, none of which is counted as a result.", "Modes with a negative Grüneisen parameter cancel under 1% of what the rest adds to the mean coefficient.", "In so low a symmetry the expansion's principal directions needn't be the cell's axes. That of the lowest coefficient lies at 90° to a, 0° to b and 90° to c, and that of the highest at 82° to a, 90° to b and 21° to c. At the rate that holds at 300 K, β changes by −0.35° for each 1000 K.", "In DFT the crystal has no imaginary mode at the wavevectors that were calculated for these numbers, near the volume that zero-point motion gives it. It is stable throughout the zone in the learned potentials PET-OMAD and PET-MAD, on structures that the potentials relaxed and DFT didn't.", "A separate calculation of its harmonic spectrum, by frozen waves, found no imaginary mode at its own wavevectors."]}, "run_times": {"this_property": ["The learned potential PET-OMAD, relaxation, and quasi-harmonic phonons in supercells (24-atom unit cell): 2.5 min on 16 vCPUs (AMD EPYC).", "The learned potential PET-MAD, relaxation, and quasi-harmonic phonons in supercells (24-atom unit cell): 4.2 min on 16 vCPUs (AMD EPYC).", "The learned potential PET-OMat, relaxation, and quasi-harmonic phonons in supercells (24-atom unit cell): 3.0 min on 16 vCPUs (AMD EPYC).", "r²SCAN single point, 38 runs (24 atoms, 96 k-points): 9 to 29 s each on 16 vCPUs, summing to 8.8 min.", "r²SCAN single point, 40 runs (24 atoms, 96 k-points): 26 s to 2.5 min each on 4 vCPUs, summing to 37 min.", "r²SCAN single point, 902 runs: from 13 s (24 atoms, 96 k-points) to 47 s (48 atoms, 36 k-points) on 16 vCPUs, summing to 7.1 h.", "Together these used 121 vCPU-hours."]}}